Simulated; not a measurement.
{"material": "amorphous Si₃₅Al₃₄Na₃₁ oxide", "family": "silicate glasses and oxynitrides", "design": {"base": "Si", "second": "Na", "second_percent": 31, "third": "Al", "third_percent": 34, "fourth": null, "fourth_percent": 0, "nitrogen": 0}, "nominal_atomic_percent": {"Al": 14.38, "Na": 13.11, "O": 57.72, "Si": 14.8}, "method": "One cell of this glass, which learned potentials quenched from the melt and DFT then relaxed. One cell's values scatter about the glass's. Springs kept the hot anions from pairing. So fast a quench leaves more disorder than a real glass has, and the composition may really crystallise or unmix. VASP then calculated the cells in r²SCAN+rVV10 at one k-point, without spin. A cell counts as relaxed if no force is over 0.15 eV/Å. A learned potential proposes how the ions follow a strain or a field, and directions in which it slides are pinned. That can leave one cell's modulus a fifth too high. The moduli are Voigt's averages, an upper bound. Neighbours are counted within 1.32 times the cation's usual distance to its three nearest anions, and their means are over the cations. The mean bond length averages each kind of bond's median. The formation energy is from the elements' crystals and molecules, whose runs had their own cutoff and k-meshes, with no correction. The electrons' responses are plain r²SCAN's. The spectrum is of independent electrons on a finer mesh, with the empty bands raised by HSE06's shift. Tauc's line is fitted where α is 30,000 to 200,000 per cm, and no gap is given where it ends well below the cells' lowest transitions. The index is at 633 nm, from ε∞ in a finite field, with that spectrum's dispersion.", "check_against_measurements": {"summary": "Against measurements on dense films and bulk glasses of oxides and oxynitrides, this method's mean error, and its root-mean-square error in a change, were: density 1% low and 5% (45 cases); Young's modulus 18% low and 21% (29 cases); index 1% high and 3% (34 cases); dielectric constant κ 3% low and 37% (76 cases); Tauc gap 13% low and 23% (31 cases, and 1 with no value). Over amorphous materials of all sorts, they were 1% high and 2% for 50 bond lengths, and 1% high and 13% for 53 coordination numbers. No formation energy or thermal conductivity was compared.", "properties": {"density": {"bar": "met", "least_change_taken_as_resolved": "12%"}, "Young's modulus": {"bar": "missed, with an error in a change of 21% (23% among films), against a bar of 11% and 64% for predicting no change", "least_change_taken_as_resolved": "26%"}, "refractive index": {"bar": "missed, with an error in a change of 4.1% among films, against a bar of 3.5% and 19% for predicting no change", "least_change_taken_as_resolved": "7%"}, "dielectric constant κ": {"bar": "missed, with an error in a change of 37% (45% among films), against a bar of 15% and 90% for predicting no change", "least_change_taken_as_resolved": "45%"}, "Tauc gap": {"bar": "missed, with an error in a change of 23%, against a bar of 9% and 39% for predicting no change", "least_change_taken_as_resolved": "26%"}, "mean bond length": {"bar": "missed, with an error in a change of 2.7% among films, against a bar of 2% and 22% for predicting no change", "least_change_taken_as_resolved": "4%"}, "mean coordination number": {"bar": "missed, with an error in a change of 13% (15% among films), against a bar of 10% and 69% for predicting no change", "least_change_taken_as_resolved": "17%"}}}, "atoms_in_the_cell": {"Al": 14, "Na": 14, "O": 58, "Si": 15}, "density_g_per_cm3": 2.601, "youngs_modulus_gpa": 68.774, "mean_coordination": 4.558, "mean_bond_length_angstrom": 1.989, "formation_energy_ev_per_atom": -2.899, "static_dielectric_constant": 7.303, "refractive_index": 1.539, "tauc_gap_ev": 5.886, "bulk_modulus_gpa": 56.444, "shear_modulus_gpa": 26.514, "electronic_dielectric_constant": 2.337, "hse06_gap_between_levels_at_gamma_ev": 5.403, "failures": [], "structure_from_the_learned_potential": {"cubic_cell_side_angstrom": 10.953, "positions_angstrom": {"Al": [[9.353, 10.129, 0.759], [2.786, 3.961, 3.112], [1.878, 0.473, 4.896], [1.041, 5.178, 7.94], [6.63, 6.012, 1.945], [2.923, 10.226, 7.722], [7.407, 7.127, 7.639], [4.713, 8.474, 8.79], [0.11, 5.246, 3.248], [2.246, 6.252, 5.26], [8.215, 1.65, 8.006], [7.353, 9.928, 9.307], [10.553, 7.313, 7.018], [1.335, 1.94, 7.627]], "Na": [[8.986, 4.647, 5.996], [6.201, 10.759, 6.478], [6.985, 7.271, 10.516], [4.544, 8.329, 5.578], [10.139, 9.963, 8.574], [6.98, 1.95, 0.04], [1.648, 9.932, 1.137], [4.923, 0.038, 3.03], [5.608, 5.162, 4.469], [3.399, 6.933, 0.79], [8.778, 9.439, 5.485], [3.572, 4.504, 9.534], [10.166, 7.178, 10.8], [4.152, 1.266, 10.089]], "O": [[4.109, 3.439, 4.128], [2.011, 10.149, 6.189], [5.9, 1.426, 4.675], [5.956, 9.494, 4.441], [7.929, 2.426, 3.592], [1.184, 10.16, 3.901], [4.572, 9.729, 7.524], [8.779, 1.549, 9.795], [8.212, 6.681, 1.576], [8.576, 0.387, 1.832], [10.257, 5.494, 8.09], [0.186, 8.013, 8.555], [3.983, 10.671, 0.999], [9.971, 8.732, 1.666], [6.129, 10.7, 10.367], [1.907, 6.133, 9.117], [5.526, 5.829, 0.542], [10.889, 1.249, 8.435], [5.165, 4.458, 7.832], [8.837, 7.466, 6.768], [4.796, 8.497, 10.573], [6.156, 9.308, 1.768], [0.111, 4.719, 1.582], [10.14, 6.693, 3.417], [0.917, 1.792, 5.664], [2.389, 7.922, 4.791], [3.795, 5.819, 5.933], [2.661, 8.805, 8.764], [6.62, 8.432, 8.572], [10.533, 3.996, 4.44], [1.846, 5.355, 3.782], [6.183, 4.348, 2.347], [0.151, 2.699, 10.688], [8.037, 10.773, 7.96], [3.474, 0.89, 4.522], [5.945, 7.078, 3.167], [4.413, 6.808, 8.376], [9.161, 2.919, 1.47], [7.797, 5.887, 8.837], [8.537, 9.29, 10.414], [8.283, 1.517, 6.091], [9.414, 4.68, 10.452], [3.522, 4.554, 1.663], [8.724, 3.457, 8.019], [2.607, 0.893, 8.193], [8.133, 8.486, 3.481], [6.208, 6.512, 6.479], [6.438, 2.069, 8.15], [1.453, 7.935, 0.014], [6.692, 3.542, 5.84], [0.957, 6.16, 6.436], [1.604, 2.684, 3.314], [1.657, 3.603, 7.863], [10.303, 1.491, 3.531], [4.408, 2.396, 6.529], [10.687, 0.068, 10.889], [5.058, 3.153, 0.048], [10.902, 8.593, 5.782]], "Si": [[5.215, 9.817, 0.472], [9.169, 7.64, 2.539], [0.313, 2.569, 4.271], [9.002, 1.738, 2.577], [4.416, 2.102, 4.943], [10.374, 1.395, 9.984], [1.3, 9.058, 5.098], [10.228, 3.776, 0.591], [5.732, 3.102, 7.186], [5.06, 4.32, 1.113], [4.861, 5.916, 7.155], [6.502, 8.622, 3.244], [8.985, 4.789, 8.864], [7.307, 2.195, 5.046], [1.577, 7.731, 9.401]]}}, "structure_relaxed_by_dft": {"cubic_cell_side_angstrom": 10.936, "positions_angstrom": {"Al": [[9.347, 10.115, 0.756], [2.781, 3.955, 3.087], [1.876, 0.468, 4.877], [1.036, 5.169, 7.927], [6.637, 5.999, 1.945], [2.916, 10.206, 7.711], [7.388, 7.118, 7.62], [4.701, 8.462, 8.786], [0.115, 5.246, 3.242], [2.241, 6.232, 5.247], [8.202, 1.643, 7.993], [7.351, 9.905, 9.294], [10.533, 7.296, 7.001], [1.341, 1.939, 7.61]], "Na": [[8.959, 4.703, 5.971], [6.187, 10.748, 6.474], [6.975, 7.263, 10.499], [4.53, 8.303, 5.587], [10.14, 9.962, 8.551], [6.969, 1.942, 0.047], [1.633, 9.914, 1.162], [4.925, 0.029, 3.042], [5.599, 5.157, 4.467], [3.393, 6.919, 0.782], [8.762, 9.466, 5.516], [3.532, 4.48, 9.526], [10.109, 7.206, 10.767], [4.15, 1.262, 10.057]], "O": [[4.108, 3.438, 4.101], [2.014, 10.129, 6.171], [5.894, 1.424, 4.67], [5.941, 9.478, 4.455], [7.921, 2.427, 3.587], [1.181, 10.14, 3.882], [4.566, 9.711, 7.517], [8.763, 1.552, 9.778], [8.213, 6.691, 1.581], [8.557, 0.387, 1.82], [10.238, 5.485, 8.077], [0.173, 7.998, 8.541], [3.981, 10.664, 1.012], [9.975, 8.735, 1.676], [6.134, 10.678, 10.36], [1.9, 6.122, 9.105], [5.534, 5.83, 0.54], [10.871, 1.253, 8.411], [5.152, 4.441, 7.842], [8.818, 7.432, 6.739], [4.788, 8.483, 10.564], [6.148, 9.285, 1.781], [0.121, 4.723, 1.576], [10.132, 6.69, 3.432], [0.924, 1.792, 5.651], [2.388, 7.9, 4.779], [3.778, 5.791, 5.935], [2.655, 8.786, 8.752], [6.608, 8.418, 8.559], [10.511, 3.998, 4.431], [1.847, 5.341, 3.77], [6.184, 4.335, 2.34], [0.157, 2.703, 10.666], [8.038, 10.749, 7.948], [3.47, 0.885, 4.502], [5.958, 7.055, 3.183], [4.406, 6.798, 8.371], [9.154, 2.918, 1.468], [7.774, 5.881, 8.821], [8.538, 9.261, 10.396], [8.277, 1.501, 6.082], [9.389, 4.676, 10.437], [3.521, 4.554, 1.642], [8.697, 3.449, 7.996], [2.604, 0.888, 8.186], [8.134, 8.494, 3.495], [6.192, 6.491, 6.467], [6.42, 2.039, 8.133], [1.437, 7.928, 0.022], [6.682, 3.536, 5.84], [0.948, 6.146, 6.419], [1.6, 2.678, 3.296], [1.664, 3.599, 7.852], [10.289, 1.484, 3.527], [4.39, 2.4, 6.511], [10.675, 0.07, 10.867], [5.064, 3.15, 0.026], [10.881, 8.583, 5.778]], "Si": [[5.211, 9.8, 0.484], [9.17, 7.645, 2.551], [0.312, 2.571, 4.26], [8.99, 1.736, 2.571], [4.408, 2.103, 4.923], [10.361, 1.4, 9.963], [1.295, 9.039, 5.082], [10.215, 3.781, 0.589], [5.717, 3.089, 7.18], [5.065, 4.316, 1.099], [4.846, 5.895, 7.155], [6.5, 8.606, 3.26], [8.962, 4.78, 8.848], [7.302, 2.191, 5.04], [1.563, 7.718, 9.392]]}}, "run_times": ["melt and quench on the learned potential PET-MAD-S 1.6 (with VASP's single points, to correct its pressure), 6 runs (101 to 102 atoms): 3,560 to 7,169 s each on 4 vCPUs (AMD EPYC, Intel Xeon).", "r²SCAN+rVV10 relaxation in VASP, 6 runs (101 to 102 atoms): 590 to 1,062 s each on 16 vCPUs (AMD EPYC).", "r²SCAN response to a field in VASP, 4 runs (101 to 102 atoms): 530 to 1,421 s each on 16 vCPUs (AMD EPYC, Intel Xeon).", "r²SCAN+rVV10 force constants in VASP, 4 runs (101 to 102 atoms): 790 to 1,203 s each on 16 vCPUs (AMD EPYC, Intel Xeon).", "r²SCAN+rVV10 elastic constants in VASP, 6 runs (101 to 102 atoms): 1,689 to 2,441 s each on 16 vCPUs (AMD EPYC).", "HSE06 levels in VASP, 4 runs (101 to 102 atoms): 140 to 214 s each on 16 vCPUs (AMD EPYC, Intel Xeon).", "r²SCAN optical spectrum in VASP, 4 runs (101 to 102 atoms): 404 to 661 s each on 16 vCPUs (AMD EPYC, Intel Xeon)."]}